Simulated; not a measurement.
{"formula": "Pb4O(BO3)(PO4)", "space_group": "P2_1/c", "property": "point defect", "of": {"defect": "C on O's site", "site": ["O", "4e", 0.2098, 0.7202, 0.1639]}, "method": {"name": "HSE06 supercell at one k-point, with the atoms held where r²SCAN left them after a search in PBEsol, and corrected for its size", "program": "VASP 6.6.1, with our DFT code for the band gap and the permittivities, and pydefect 0.10.1 for the correction"}, "notes": ["Only the nearest neighbours are listed, so longer bonds may be left out.", "In such a compound of Pb, HSE06's gap may be too wide as well as too narrow, and the levels' depths err with it.", "The remaining notes are on the crystal's structure and ground state.", "The gap in r²SCAN is typically 20 to 30% too narrow, by our tests.", "With spin–orbit coupling a gap in r²SCAN is usually too narrow, so it needn't be nearer the real one than the gap without."], "caution": "Some of these results are doubtful; see the notes after them.", "structure": {"cell": {"a": 10.202, "b": 7.029, "c": 13.004, "beta": 112.93}, "sites": [["Pb", "4e", 0.0465, 0.1966, 0.4247], ["Pb", "4e", 0.2594, 0.0086, 0.7938], ["Pb", "4e", 0.2724, 0.5085, 0.7688], ["Pb", "4e", 0.3662, 0.7278, 0.0674], ["B", "4e", 0.0398, 0.7396, 0.3585], ["P", "4e", 0.3974, 0.2503, 0.1031], ["O", "4e", 0.0251, 0.126, 0.5983], ["O", "4e", 0.0347, 0.0973, 0.2123], ["O", "4e", 0.1851, 0.7484, 0.8859], ["O", "4e", 0.2098, 0.7202, 0.1639], ["O", "4e", 0.2941, 0.0821, 0.0917], ["O", "4e", 0.3242, 0.1093, 0.5055], ["O", "4e", 0.4323, 0.1417, 0.7141], ["O", "4e", 0.4627, 0.6767, 0.4022]], "relaxed_in": "r²SCAN", "starting_structure": "a measured one from the Crystallography Open Database"}, "values": {"host_band_gap_eV": 3.91, "stable_charges": null, "transition_levels": [{"charges": "+4/+3", "above_valence_band_eV": 1.73, "below_conduction_band_eV": 2.18}, {"charges": "+3/-1", "above_valence_band_eV": null, "below_conduction_band_eV": null}, {"charges": "-1/-2", "above_valence_band_eV": 2.07, "below_conduction_band_eV": 1.84}, {"charges": "-2/-4", "above_valence_band_eV": null, "below_conduction_band_eV": null}]}, "ground_state": {"method": "r²SCAN", "program": "our DFT code", "energy_above_hull_meV_per_atom": 0, "magnetic_order": "none"}, "notes_on_the_results": {"notes": ["Charges from +4 to −4 were calculated, in a supercell of 112 atoms whose images lie 12.4 Å apart. There, at one mean-value k-point, away from Γ, VASP relaxed 33 defect structures with PBEsol, and then, with r²SCAN, the best at each charge that the defect held. A relaxation stops, often at its first step in the second functional, once it is predicted to gain under 4 meV more in the first or 8 meV in the second, and that gain is counted. One that runs out of steps may have up to 50 meV left. The size correction (after Kumagai and Oba) uses a static permittivity of 20 to 33 by axis. Of three sites it is on the one that is lowest at a charge of −2, by 0.21 and 0.29 eV in PBEsol. Its other charges were started only there, and on another site its levels may differ. Of the eight sites that O has, only three were calculated.", "VASP then ran HSE06 on ten of the defect's structures and on the perfect cell, with the atoms held. Those are the states that were stable in r²SCAN or might become so, and the hybrid hasn't tested any other charge. The valence-band top is the perfect cell's highest level, moved by r²SCAN's step from its k-point to the true top, and the gap of 3.9 eV is HSE06's by our DFT code. These values leave out spin–orbit coupling, which narrows the ground state's gap by 0.23 eV.", "The study in r²SCAN has these doubts. At a charge of −4, but for the move of the conduction-band bottom to HSE06's, electrons are bound hardly more deeply than in the perfect crystal, if at all, and may lie on the host. So that charge isn't counted. The closed shell at a charge of 0 came out unstable beside a stable open one, from whose structure it wasn't started. So a lower form or spin of it may have been missed, and its energy and levels aren't settled. That charge may be the lowest in mid-gap, so the energy there isn't settled. Whether a charge more negative than −2 is stable isn't known, since that turns on an energy that this method can't give. The hybrid ran only on its structures, so a level beside a charge of 0 and −4 isn't settled here either.", "As the Fermi level rises through the gap, the defect's charge seems to go from +4 to +3, then −1, then −2, then −4. (+4/+3) lies 1.73 eV above the valence-band top and 2.18 eV below the conduction-band bottom. (+3/−1) isn't settled, and came out 1.83 eV above the valence-band top and 2.08 eV below the conduction-band bottom. It takes more than one electron at once (negative U), and there the charge +2 lies 0.03 eV higher, +1 lies 0.53 eV higher and 0 lies 0.17 eV higher. (−1/−2) lies 2.07 eV above the valence-band top and 1.84 eV below the conduction-band bottom. (−2/−4) isn't settled, and came out 3.56 eV above the valence-band top and 0.35 eV below the conduction-band bottom. It takes more than one electron at once (negative U), and there the charge −3 lies 0.36 eV higher.", "Counting from the valence-band top, the study from r²SCAN's energies, in the same gap, has (+4/+3) at 1.66 eV; (+3/+2) at 1.77 eV; (+2/−1) at 1.78 eV; (−1/−2) at 2.14 eV; (−2/−4) at 3.52 eV. Not all of that study's levels are settled.", "At a charge of −2, it has 4 Pb at 2.25 to 2.28 Å, where O had 4 Pb at 2.24 to 2.42 Å. At a charge of −1, with one unpaired electron and 67% of the atoms' spin on one C and one Pb, it has 4 Pb at 2.31 Å, where O had 4 Pb at 2.24 to 2.42 Å. At a charge of −4, it has 4 Pb at 2.23 to 2.29 Å, where O had 4 Pb at 2.24 to 2.42 Å, and 2 Pb atoms have moved 0.8 to 0.9 Å off their sites. At a charge of +3, with one unpaired electron and 55% of the atoms' spin on one C, it has 1 O at 1.24 Å, where O had 4 Pb at 2.24 to 2.42 Å (of which 4 Pb are now 2.59 to 4.26 Å away), and lies 1.8 Å off the site. At a charge of +4, it has 1 O at 1.15 Å, where O had 4 Pb at 2.24 to 2.42 Å (of which 4 Pb are now 2.76 to 3.91 Å away), and lies 1.5 Å off the site, and one O atom has moved 1.0 Å off its site.", "At a charge of +4, HSE06 leaves a force of 1.1 eV/Å, net of any in the perfect cell, on an atom, so that state might gain up to some tenths of an eV by relaxing.", "The remaining notes are on the crystal's structure and ground state.", "The ground state's band edges weren't searched for again with spin–orbit coupling, so its gap with that may be too wide."], "on_the_method": {"known_error": "Only two deep acceptors' levels were checked, which were 0.06 and 0.13 eV deeper than measured."}}, "run_times": {"this_property": ["Our DFT code, r²SCAN single point (56 atoms, 12 k-points): 13 s on 16 vCPUs (Intel Xeon).", "Our DFT code, HSE06 single point with band energies (56 atoms, 9 k-points, bands at 1 k-point): 5.0 min on 32 vCPUs (Intel Xeon).", "Our DFT code, r²SCAN single point with band energies (56 atoms, 24 k-points, bands at 4 k-points): 12 s on 16 vCPUs (AMD EPYC).", "Our DFT code, r²SCAN DFPT Γ-point phonons, permittivity and Born charges with their ground state (56 atoms, 12 k-points, further k-points of its own for the field's response): 3.5 min on 16 vCPUs (AMD EPYC).", "pydefect, finite-size charge corrections, 56 runs: 2 to 8 s each on 4 vCPUs, summing to 2.5 min.", "Its runs, timed or not, include those on the perfect crystal, and the semilocal search for the defect's structures."]}}